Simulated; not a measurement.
{"formula": "Ba2MgF6", "space_group": "P-3m1", "property": "relaxed structure and formation energy", "method": {"name": "r²SCAN", "program": "dft", "known_error": "On oxides and halides in our tests, it missed measured formation enthalpies by 0.07 eV per atom and volumes by 1% on average. Its competing phases and elements may have used any of our builds. Put on one zero, their energies agreed within 0.13 meV per atom in nine of ten, but about one magnetic run in fifty ended in another state."}, "notes": ["A learned potential took the relaxation's first steps, and DFT finished it. No distortion of lower symmetry was looked for, except any that an order of spins or orbitals brings, so the crystal may be unstable against one.", "The hull is built from a list of measured and predicted phases of these elements, in the same method. Most of those were relaxed by a learned potential and then loosely by DFT, which in a few left the potential's cell as it was.", "The formation energy is relative to bcc Ba, hcp Mg and F₂ molecules.", "The gap of a halide in r²SCAN is typically 25 to 35% too narrow, by our tests."], "structure": {"cell": {"a": 5.747, "c": 4.491}, "sites": [["Ba", "2d", "1/3", "2/3", 0.2716], ["Mg", "1a", 0, 0, 0], ["F", "6i", 0.1696, 0.8304, 0.7684]], "relaxed_in": "r²SCAN", "before_relaxation": {"source": "a calculated one from the Open Quantum Materials Database", "space_group": "P-3m1", "cell": {"a": 5.642, "c": 4.436}, "sites": [["Ba", "2d", "1/3", "2/3", 0.2718], ["Mg", "1a", 0, 0, 0], ["F", "6i", 0.1696, 0.8304, 0.7642]]}}, "values": {"formation_energy_eV_per_atom": -4.068, "energy_above_hull_meV_per_atom": 7, "cohesive_energy_eV_per_atom": 5.3, "band_gap_eV": 8.22, "gap_is_direct": false, "least_direct_gap_eV": 8.47, "density_g_per_cm3": 5.34, "volume_Å3_per_atom": 14.27, "magnetic_order": "none", "dimensions_of_bonding": 3, "is_polar": false, "nearest_neighbours_Å": {"Mg–F": 1.98, "Ba–F": 2.76}, "neighbours": {"Ba": "12 F (3 at 2.76, 3 at 2.79 and 6 at 2.88 Å) [BaF₁₂ anticuboctahedron]", "Mg": "6 F at 1.98 Å [MgF₆ octahedron, angles 85 to 95°]", "F": "1 Mg at 1.98 Å and 4 Ba (1 at 2.76, 1 at 2.79 and 2 at 2.88 Å)"}, "shortest_distances_of_other_pairs_Å": {"Ba–Mg": 3.54, "Ba–Ba": 3.9}, "lowest_mixture_of_other_formulas": [{"formula": "Ba2Mg3F10", "space_group": "C2/m", "share_of_atoms": 0.556, "formation_energy_eV_per_atom": -3.988, "structure_is_from": "the Materials Project"}, {"formula": "BaF2", "space_group": "Fm-3m", "share_of_atoms": 0.444, "formation_energy_eV_per_atom": -4.183, "structure_is_from": "the Materials Project"}], "energy_above_that_mixture_meV_per_atom": 7}, "notes_on_the_results": {"notes": ["Through its 12 F, Ba shares faces with 8 Ba and 3 Mg, and corners with 6 Ba and 3 Mg. Through its 6 F, Mg shares faces with 6 Ba, and corners with 6 Ba.", "Another structure of this formula, one from Alexandria in space group I4/mmm, is level with the crystal, and its volume is about 4% larger.", "No moments survive from a start with parallel spins.", "The band gap is indirect, from Γ to a point near k = (0.03, 0.02, 0.35). The least direct gap lies at a point near k = (0.02, 0.05, 0.35). Here k is in the reciprocal axes of the conventional cell."]}, "run_times": {"relaxation_and_ground_state": ["The learned potential PET-MAD, first guess at the structure, which DFT may not use (9 atoms): 13 s on 4 vCPUs (AMD EPYC).", "r²SCAN single point, 2 runs (9 atoms): 6 s (80 k-points, spin-polarised) and 10 s (432 k-points) on 4 vCPUs (AMD EPYC).", "r²SCAN relaxation (9 atoms, 80 k-points, 4 steps): 7 s on 4 vCPUs (AMD EPYC).", "r²SCAN single point with band energies, 3 runs (9 atoms, 80 k-points): from 6 s (bands at 42 k-points) to 11 s (bands at 88 k-points) on 4 vCPUs (AMD EPYC), summing to 24 s.", "Together these used 4.0 vCPU-minutes."]}}